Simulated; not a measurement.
{"formula": "As2Te3", "space_group": "C2/m", "property": "relaxed structure and ground state", "method": {"name": "HSEsol", "program": "dft", "in_general": "The crystal is relaxed with density functional theory in a plane-wave PAW code, using HSEsol, a hybrid of PBEsol with a quarter of exact exchange at short range, with spin. DFT starts from a learned potential's guess (PET-MAD or PET-OMat) where that lies near the starting structure, and from the starting structure too where the guess goes far. A few collinear magnetic orders are tried wherever a moment survives, and the relaxation keeps the starting symmetry unless such an order lowers it. All this is at 0 K, for perfectly ordered crystals, without zero-point energy, spin–orbit coupling, a Hubbard U or long-range dispersion forces. Here r²SCAN relaxes each crystal first and searches its magnetic orders. HSEsol then relaxes it again on a coarser k-mesh, and its energy is corrected to the usual mesh by the change that r²SCAN shows between the two. In HSE06, where we tested it, that leaves an error of about 2 meV per atom in an insulator, and up to 20 in a metal. Where both functionals give a crystal no moments and a gap of over 0.15 eV, and r²SCAN shows that the coarser mesh displaces its structure, that is corrected in the same way.", "caveats": ["Spin–orbit coupling, which is left out, may narrow this gap. In our tests on 257 tellurides, pooled over methods from PBE and r²SCAN to hybrids and G₀W₀, it took 0.2 eV off the gap in the median, and up to 0.6.", "HSEsol keeps HSE06's screening length, which HSE06's authors chose partly by its agreement with 13 solids' measured band gaps, and this crystal may have been among them."]}, "structure": {"cell": {"a": 14.403, "b": 3.979, "c": 9.848, "beta": 94.78}, "sites": [["As", "4i", 0.115, 0, 0.4382], ["As", "4i", 0.295, 0, 0.8579], ["Te", "4i", 0.1281, 0, 0.9677], ["Te", "4i", 0.2778, 0, 0.3381], ["Te", "4i", 0.467, 0, 0.7142]], "relaxed_in": "HSEsol", "starting_structure": "a measured one from the Crystallography Open Database", "before_relaxation": {"space_group": "C2/m", "cell": {"a": 14.337, "b": 4.015, "c": 9.887, "beta": 95.06}, "sites": [["As", "4i", 0.1129, 0, 0.4404], ["As", "4i", 0.299, 0, 0.8592], ["Te", "4i", 0.1253, 0, 0.9637], ["Te", "4i", 0.278, 0, 0.3406], ["Te", "4i", 0.4711, 0, 0.7116]]}}, "values": {"volume_Å3_per_atom": 28.12, "density_g_per_cm3": 6.29, "formation_energy_eV_per_atom": -0.012, "band_gap_eV": 0.73, "least_direct_gap_eV": 0.82, "magnetic_order": "none"}, "measured": ["Measured at 300 K: a = 14.337 Å, b = 4.015 Å, c = 9.887 Å and β = 95.06° (Morin et al., Inorganic Chemistry 54, 9936, 2015; COD 9017478). The relaxed volume is 0.8% smaller. In the measured cell, the relaxed fractional coordinates put every atom within 0.07 Å of its measured place."], "notes_on_the_results": {"notes": ["Relaxed As₂Te₃: space group C2/m, 10 atoms in the primitive cell, 28.12 Å³ per atom, 6.29 g/cm³", "Neighbours: As1 has 3 Te (1 at 2.62 and 2 at 2.70 Å). As2 has 6 Te at 2.72 to 2.95 Å. Te1 has 3 As (1 at 2.72 and 2 at 2.80 Å). Te2 has 3 As (1 at 2.62 and 2 at 2.91 Å). Te3 has 3 As (2 at 2.70 and 1 at 2.95 Å).", "The strongest bonds, judged by their lengths, form chains, and the shortest contact between those is As–Te at 3.26 Å.", "DFT ends in this structure both from the starting structure and from a learned potential's guess. Those two relaxations were in r²SCAN, from whose result HSEsol went on.", "Formation energy: −0.012 eV per atom, from black As (space group Cmce; HSEsol puts this form 19 meV per atom lower than grey As) and trigonal Te (space group P3_121).", "Magnetism: no moments.", "r²SCAN had relaxed the crystal to 30.81 Å³ per atom.", "Band gap (HSEsol): 0.73 eV, indirect, from a point near k = (1, 0.19, 0) to a point near k = (0.94, 0, −0.52). The least direct gap is 0.82 eV, at a point near k = (0.04, 0, 0.32). Spin–orbit coupling, which is left out, may narrow this gap. In our tests on 257 tellurides, pooled over methods from PBE and r²SCAN to hybrids and G₀W₀, it took 0.2 eV off the gap in the median, and up to 0.6. On this structure r²SCAN's gap is 0.51 eV, and its least direct gap is 0.62 eV. Here k is in the reciprocal axes of the conventional cell."]}, "run_times": {"this_calculation": ["r²SCAN single point, 4 runs (10 atoms): from 6 s (36 k-points) to 15 s (192 k-points) on 4 vCPUs (AMD EPYC), summing to 42 s.", "r²SCAN relaxation, 2 runs (10 atoms): 11 s (81 k-points, 10 steps) and 19 s (120 k-points, 4 steps) on 16 vCPUs.", "r²SCAN relaxation, 2 runs (10 atoms, 7 steps): 13 s (36 k-points) and 14 s (40 k-points) on 4 vCPUs (AMD EPYC).", "HSEsol relaxation, 2 runs (10 atoms, 36 k-points): 5.3 min (6 steps) and 20 min (9 steps) on 16 vCPUs.", "r²SCAN single point with band energies, 3 runs (10 atoms, 96 k-points): from 14 s (bands at 96 k-points) to 34 s (bands at 80 k-points) on 16 vCPUs, summing to 67 s.", "r²SCAN single point with band energies, 2 runs (10 atoms, 96 k-points): 12 s (bands at 10 k-points) and 16 s (bands at 36 k-points) on 4 vCPUs (AMD EPYC).", "HSEsol single point with band energies (10 atoms, 60 k-points, bands at 10 k-points): 3.5 min on 16 vCPUs (Intel Xeon).", "Together these used 8.2 vCPU-hours."]}}